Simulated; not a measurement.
{"film": "amorphous GeO₂", "guest": "Mn", "method": "Plane-wave PAW DFT in our DFT code, at Γ, in fixed periodic cells with one added atom of the guest. Many starts were proposed by a learned potential, and r²SCAN found every structure here, with a cutoff of 330 eV, coarse grids and a held total spin. Energies are single points at those structures, with a free spin and the program's search for lower electronic states, in r²SCAN, r²SCAN+rVV10 and PBEsol at 570 eV, and in HSE06 and DD-PBE0 at 510 eV. (The cutoffs are smooth, and the program's warnings quote their upper ends, 10% higher.) Another method may prefer another site, spin or path than r²SCAN's. DD-PBE0 is PBE0 with 1/ε∞ of exact exchange, here 0.4. A full shell with a wide gap was tested for a magnetic state only in r²SCAN. There is no spin–orbit coupling, and no thermal or zero-point term. A cell's highest filled and lowest empty Kohn–Sham levels are given where they lie at the guest, shifted for its images, which can put them outside the gap.", "cells": "The film is modelled by 6 periodic cells, with no surface, which were chosen from 11 for a low energy and a wide gap. First the learned potential PET-MAD-S 1.6 quenched them from the melt at a median rate of about 60 K/ps, with springs to keep hot anions from pairing. r²SCAN, in an earlier build of our DFT code, then aged each by keeping whichever of over 100 local disturbances lowered it, and r²SCAN+rVV10 relaxed it to zero stress. This record uses 2 of them.", "check_against_measurements": "We found no measured energy of solution or charge level to check these against. Ten ions' bonds in silica, two silicate glasses and As₂Se₃ were a mean of 3.7% from those in X-ray absorption, and mostly too long, which missed our mark of 3%. The measured ions have compensating charges nearby, which these lack, and six are in a glass of another composition.", "known_errors": "Cells scatter by a median 0.14 eV, and in 10 trials another seed's first search moved the stablest energy by a mean of 0.15 eV (each about 6% of a typical one), and at worst by 0.65 eV. In cells four times as large, 9 energies at charge +1 moved by a mean of 0.02 eV (about 1%), 16 at +2 by 0.10 eV (2%), and 10 at higher charges by 0.25 eV (5%), and at worst by 0.53 eV. About a tenth of charged sites have a potential that is centred away from the guest, and can be further off. VASP's r²SCAN, at the same structures, differed from 21 energies of solution by a mean of 0.04 eV (1.5%). A search twice as hard found a site over 0.1 eV lower for 16 of 81 charges, and ended that much higher for 3. Real films have rarer and deeper sites, and other defects, than a few small cells do, and their density may differ.", "film_alone": {"atoms_in_a_cell": {"Ge": 36, "O": 72}, "density_g_per_cm3": 3.45, "r²SCAN_permittivity_at_Γ_as_a_median_of_three_cells": {"static": 5.12, "optical": 2.5}, "gap_at_Γ_eV": {"r²SCAN": 4.08, "r²SCAN+rVV10": 4.04, "PBEsol": 3.39, "HSE06": 5.33, "DD-PBE0": 7.73}}, "definitions": "An energy of solution is that of moving one atom from its own crystal (Mn started in its antiferromagnetic tetragonal (γ) form, which in r²SCAN and r²SCAN+rVV10 slides to bcc, relaxed in each semilocal method on a dense mesh), or from the vacuum, to the lowest site found in a cell. Any electrons go to or from the middle of that method's gap. A real contact sets another Fermi level, and each eV higher adds the charge × 1 eV, so a negative energy needn't mean that the metal dissolves. A charge is the whole cell's, and needn't be the guest's oxidation state. Its images are corrected by Kumagai and Oba's scheme. Charges from 0 to +3 were tried. A learned potential relaxed over 100 starts in a cell, in its voids and its bonds, and at each charge r²SCAN relaxed the lowest few and some others. The guest replaces no atom, so a slow reaction with the film could end lower. A charge has values only if r²SCAN leaves no loose electron, hole or spin in the film in at least half of the cells, though the film's own bonds may take up or give a pair of electrons. A level under 0 or over the gap lies in a band. Two of the film's atoms count as bonded up to 0.33 Å over their covalent radii's sum, unless both are Si, Ge, B or P and they share two or more N, O or C neighbours. A bond is listed as broken or made only if their distance also changes by over 0.5 Å, and a metal's contacts with metals, Si or Ge aren't listed.", "stablest_charge_at_mid-gap": {"r²SCAN": "+2", "r²SCAN+rVV10": "+2", "PBEsol": "+1", "HSE06": "+2", "DD-PBE0": "+2"}, "its_mean_energy_of_solution_eV": {"from_its_crystal": {"r²SCAN": -1.68, "r²SCAN+rVV10": -1.77, "PBEsol": -0.65}, "from_the_free_atom": {"r²SCAN": -4.9, "r²SCAN+rVV10": -5.22, "PBEsol": -5.2, "HSE06": -4.92, "DD-PBE0": -5.4}}, "references'_moments_μB": {"the_free_atom": 5.0, "an_atom_of_its_crystal": {"r²SCAN": 3.7, "r²SCAN+rVV10": 3.7, "PBEsol": 0.9}}, "mean_charge_levels_over_the_valence_edge_eV": {"r²SCAN": {"+3/+2": -0.13, "+2/0": 2.27}, "r²SCAN+rVV10": {"+3/+2": -0.12, "+2/0": 2.27}, "PBEsol": {"+3/+2": 0.15, "+2/+1": 1.52, "+1/0": 2.31}, "HSE06": {"+3/+2": 0.29, "+2/0": 3.21}, "DD-PBE0": {"+3/+2": 1.25, "+2/0": 4.73}}, "methods_agree_on": {"the_stablest_charge": false, "the_sign_from_its_crystal": true, "the_sign_from_the_free_atom": true}, "by_charge": {"0": {"mean_from_its_crystal_eV": {"r²SCAN": -1.22, "r²SCAN+rVV10": -1.25, "PBEsol": -0.03}, "mean_from_the_free_atom_eV": {"r²SCAN": -4.44, "r²SCAN+rVV10": -4.71, "PBEsol": -4.59, "HSE06": -3.83, "DD-PBE0": -3.68}, "r²SCAN_lowest_sites": {"cell 1": {"from_its_crystal_eV": -1.26, "film's_bonds_changed": {"broken": {"Ge–O": 1}}, "neighbours_Å": "O 1.91, O 2.12, O 2.14, O 2.22", "guest's_Bader_charge_e": 1.54, "cell's_moment_μB": 5.0, "guest's_Hirshfeld_moment_μB": 4.58, "highest_filled_level": {"over_the_film's_valence_edge_eV": 2.45, "share_on_the_guest": 0.63}, "atoms_within_3.6_Å_of_the_guest_xyz": "O 0.45 1.74 -0.64; O -0.71 -1.83 0.81; O -1.77 0.49 1.10; O 1.86 -0.60 1.05; O 0.98 -0.97 -2.28; O -0.14 -0.48 3.02; Ge -1.74 -1.03 2.31; Ge 0.19 2.25 -2.24; Ge 1.38 -1.20 2.70; O -1.35 1.58 -2.77; Ge -0.99 -3.33 -0.03; O -1.07 -2.87 -1.74; Ge 3.49 -0.03 0.68; O 3.35 1.04 -0.69"}, "cell 2": {"from_its_crystal_eV": -1.18, "film's_bonds_changed": {"broken": {"Ge–O": 1}}, "neighbours_Å": "O 1.91, O 2.12, O 2.19, O 2.25, O 2.44, O 2.57", "guest's_Bader_charge_e": 1.53, "cell's_moment_μB": 5.0, "guest's_Hirshfeld_moment_μB": 4.54, "highest_filled_level": {"over_the_film's_valence_edge_eV": 2.48, "share_on_the_guest": 0.65}, "atoms_within_3.6_Å_of_the_guest_xyz": "O 0.24 -1.90 0.05; O 1.80 1.12 0.09; O -0.56 2.10 0.25; O 0.29 1.01 -1.99; O -1.88 -0.36 1.51; O 0.63 -0.09 2.49; Ge 0.91 2.53 -0.92; O -2.84 -0.52 -0.94; Ge -0.90 -0.92 2.85; Ge -0.68 -3.06 0.90; Ge -3.01 -1.38 0.57; Ge 3.40 0.44 -0.01; Ge -1.94 2.64 1.17"}}}, "+1": {"mean_from_its_crystal_eV": {"r²SCAN": -1.38, "r²SCAN+rVV10": -1.44, "PBEsol": -0.65}, "mean_from_the_free_atom_eV": {"r²SCAN": -4.61, "r²SCAN+rVV10": -4.89, "PBEsol": -5.2, "HSE06": -3.93, "DD-PBE0": -3.67}, "r²SCAN_lowest_sites": {"cell 1": {"from_its_crystal_eV": -1.29, "charge_correction_in_that_eV": 0.34, "film's_bonds_changed": {"broken": {"Ge–O": 1}}, "neighbours_Å": "O 1.76, O 1.91, O 1.99, O 2.02, O 2.24", "guest's_Bader_charge_e": 1.83, "cell's_moment_μB": 4.0, "guest's_Hirshfeld_moment_μB": 3.63, "highest_filled_level": {"over_the_film's_valence_edge_eV": 0.12, "share_on_the_guest": 0.45}, "lowest_empty_level": {"over_the_film's_valence_edge_eV": 2.19, "share_on_the_guest": 0.58}, "atoms_within_3.6_Å_of_the_guest_xyz": "O 0.30 1.17 -1.28; O -1.86 0.20 0.37; O -0.04 -0.65 1.88; O 1.88 -0.71 0.21; O -0.80 -2.09 -0.07; Ge -1.79 -1.51 1.44; Ge 1.54 -1.43 1.89; Ge 0.16 1.74 -2.91; Ge -3.19 1.36 0.08; Ge 3.51 -0.18 -0.28"}, "cell 2": {"from_its_crystal_eV": -1.47, "charge_correction_in_that_eV": 0.34, "film's_bonds_changed": {"broken": {"Ge–O": 1}}, "neighbours_Å": "O 1.80, O 1.92, O 1.97, O 2.03, O 2.30, O 2.55", "guest's_Bader_charge_e": 1.83, "cell's_moment_μB": 4.0, "guest's_Hirshfeld_moment_μB": 3.64, "highest_filled_level": {"over_the_film's_valence_edge_eV": -0.0, "share_on_the_guest": 0.25}, "lowest_empty_level": {"over_the_film's_valence_edge_eV": 2.28, "share_on_the_guest": 0.58}, "atoms_within_3.6_Å_of_the_guest_xyz": "O 0.35 -1.74 -0.26; O 1.71 0.80 -0.33; O -0.54 1.89 0.01; O -1.68 -0.48 1.03; O 0.66 -0.20 2.20; O 0.15 0.95 -2.36; Ge 0.86 2.36 -1.34; Ge -0.88 -1.03 2.55; Ge -0.56 -3.06 0.50; O -2.88 -0.60 -1.35; Ge -1.96 2.47 0.89; Ge -2.95 -1.48 0.13; Ge 3.39 0.24 -0.33; O -1.87 1.73 2.49; O -0.71 -2.73 2.23"}}}, "+2": {"mean_from_its_crystal_eV": {"r²SCAN": -1.68, "r²SCAN+rVV10": -1.77, "PBEsol": -0.47}, "mean_from_the_free_atom_eV": {"r²SCAN": -4.9, "r²SCAN+rVV10": -5.22, "PBEsol": -5.02, "HSE06": -4.92, "DD-PBE0": -5.4}, "r²SCAN_lowest_sites": {"cell 1": {"from_its_crystal_eV": -1.7, "charge_correction_in_that_eV": 1.21, "film's_bonds_changed": "none", "neighbours_Å": "O 2.10, O 2.12, O 2.19, O 2.26, O 2.30", "guest's_Bader_charge_e": 1.57, "cell's_moment_μB": 5.0, "guest's_Hirshfeld_moment_μB": 4.64, "highest_filled_level": {"over_the_film's_valence_edge_eV": -0.52, "share_on_the_guest": 0.64}, "atoms_within_3.6_Å_of_the_guest_xyz": "O -0.71 1.41 1.37; O 0.24 -2.09 -0.19; O 1.75 -0.62 1.17; O 0.71 2.03 -0.68; O -0.92 0.54 -2.03; Ge 0.04 2.92 0.69; Ge 1.85 -2.31 0.59; Ge 0.13 1.96 -2.37; O -1.02 -0.52 3.16; Ge -1.10 -0.88 -3.12; O 0.61 -1.15 -3.21; O -1.73 -2.15 -2.10; Ge -1.53 1.13 2.94; Ge -0.63 -3.23 -1.29"}, "cell 2": {"from_its_crystal_eV": -1.65, "charge_correction_in_that_eV": 1.17, "film's_bonds_changed": "none", "neighbours_Å": "O 2.15, O 2.15, O 2.18, O 2.24, O 2.37", "guest's_Bader_charge_e": 1.59, "cell's_moment_μB": 5.0, "guest's_Hirshfeld_moment_μB": 4.66, "highest_filled_level": {"over_the_film's_valence_edge_eV": -1.07, "share_on_the_guest": 0.56}, "atoms_within_3.6_Å_of_the_guest_xyz": "O -0.35 1.72 -1.24; O -1.88 -0.84 0.64; O 2.12 -0.51 -0.10; O 0.37 -0.98 -1.98; O 0.73 1.95 1.13; Ge -0.16 2.98 0.02; Ge 2.13 -1.23 -1.77; O -1.13 0.65 2.74; Ge -2.54 -0.23 2.19; O -1.89 -2.59 -1.52; Ge 0.16 1.98 -2.94; Ge -2.88 -2.13 -0.18"}}}, "+3": {"mean_from_its_crystal_eV": {"r²SCAN": 0.5, "r²SCAN+rVV10": 0.37, "PBEsol": 1.08}, "mean_from_the_free_atom_eV": {"r²SCAN": -2.73, "r²SCAN+rVV10": -3.09, "PBEsol": -3.47, "HSE06": -2.55, "DD-PBE0": -2.79}, "r²SCAN_lowest_sites": {"cell 1": {"from_its_crystal_eV": 0.46, "charge_correction_in_that_eV": 2.63, "film's_bonds_changed": "none", "neighbours_Å": "O 1.90, O 1.92, O 1.92, O 2.01, O 2.12, O 2.58", "guest's_Bader_charge_e": 1.85, "cell's_moment_μB": 4.0, "guest's_Hirshfeld_moment_μB": 3.64, "lowest_empty_level": {"over_the_film's_valence_edge_eV": -0.15, "share_on_the_guest": 0.59}, "atoms_within_3.6_Å_of_the_guest_xyz": "O -0.65 1.54 0.90; O 0.89 -0.46 1.63; O 0.95 -1.44 -0.84; O -0.32 0.64 -1.87; O -1.60 -1.34 0.38; O 2.47 0.74 -0.04; Ge 2.57 -0.62 -1.15; Ge 2.40 0.58 1.74; O -2.77 1.12 -0.82; Ge -2.10 0.41 -2.27; Ge -2.04 2.43 0.05; Ge 0.59 -2.03 2.52; Ge 0.72 -3.23 -0.43; Ge -2.15 -2.42 -0.99; Ge 0.01 2.37 2.45; Ge -2.35 -1.44 2.04; Ge 0.77 0.37 -3.35; O -2.39 -1.30 -2.31"}, "cell 2": {"from_its_crystal_eV": 0.54, "charge_correction_in_that_eV": 2.2, "film's_bonds_changed": {"broken": {"Ge–O": 1}, "made": {"Ge–O": 2}}, "neighbours_Å": "O 1.80, O 1.97, O 2.00, O 2.01", "guest's_Bader_charge_e": 1.8, "cell's_moment_μB": 4.0, "guest's_Hirshfeld_moment_μB": 3.74, "lowest_empty_level": {"over_the_film's_valence_edge_eV": 0.23, "share_on_the_guest": 0.56}, "atoms_within_3.6_Å_of_the_guest_xyz": "O 1.64 0.53 0.51; O -1.56 0.75 -0.93; O -0.87 0.25 1.79; O 1.06 -0.53 -1.62; Ge 2.48 0.51 -1.05; O 0.05 -2.16 2.09; Ge -1.32 1.94 2.26; Ge -1.87 0.43 -2.71; O -0.55 3.25 -0.73; Ge -0.83 -1.05 3.11; Ge -2.17 2.56 -0.52; O 0.16 2.84 1.93; O -1.16 -1.12 -3.04; O 2.21 2.00 -1.85; Ge 0.56 -1.29 -3.22"}}}}, "run_times": ["the guest's starting places, by geometry alone, 2 runs: 8 to 10 s each on 4 vCPUs (AMD EPYC 9755).", "relaxations with a learned potential, and not DFT, 16 runs (109 atoms): 6 to 23 s each on one shared H100.", "relaxations at each charge, in r²SCAN at the searches' cutoff, in our DFT code, 2 runs (109 atoms): 235 to 253 s each on one H100.", "single points in r²SCAN, then r²SCAN+rVV10, then PBEsol, with the search for lower states, in our DFT code, 10 runs (108 to 109 atoms): 54 to 584 s each on 8 vCPUs (AMD EPYC, AMD EPYC 9755).", "single points in HSE06, then DD-PBE0, with the search for lower states, in our DFT code, 2 runs (108 atoms): 15 s each on one H200.", "single points in HSE06, then DD-PBE0, with the search for lower states, in our DFT code, 8 runs (109 atoms): 32 to 57 s each on one H100.", "relaxations of the film with the guest taken out, in r²SCAN at the searches' cutoff, in our DFT code, 2 runs (108 atoms): 496 to 562 s each on 4 vCPUs (AMD EPYC 9755).", "the free atom in r²SCAN, in our DFT code (1 atoms): 28 s on 8 vCPUs (AMD EPYC).", "the free atom in r²SCAN+rVV10, in our DFT code (1 atoms): 37 s on 8 vCPUs (AMD EPYC).", "the free atom in PBEsol, in our DFT code (1 atoms): 21 s on 8 vCPUs (AMD EPYC).", "the free atom in HSE06, in our DFT code (1 atoms): 31 s on 8 vCPUs (AMD EPYC).", "the free atom in DD-PBE0, in our DFT code (1 atoms): 77 s on 8 vCPUs (AMD EPYC 9755).", "the guest's own crystal, relaxed in r²SCAN, in our DFT code (2 atoms): 22 s on 8 vCPUs (AMD EPYC).", "the guest's own crystal, relaxed in r²SCAN+rVV10, in our DFT code (2 atoms): 30 s on 8 vCPUs (AMD EPYC).", "the guest's own crystal, relaxed in PBEsol, in our DFT code (2 atoms): 14 s on 8 vCPUs (AMD EPYC)."]}